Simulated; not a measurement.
{"series": "A free film of a compound in the phase tetragonal (P4₂/nmc) with (112) faces, 8 layers of cations thick, at its crystal's own lattice, with 3 × (O replaced by NH) on each face of the cell", "what_changes": "the compound", "about": "These values are gathered from the members' own records, and the series may have further members that aren't given here. A pair of members is compared in the methods that have both. The methods disagree on it if two put it in opposite orders, each by more than any stated margin, and it's otherwise too close to tell if one is within that margin. Signs are counted likewise. A percentage is null where the mean size is within the margin. Agreement between methods doesn't show that they're right.", "quantities": [{"quantity": "the mean surface energy of its two faces, against free NH3 and H2O at 0 K, in J/m²", "methods_and_checks": ["Single points, in VASP unless another code is named, on r²SCAN+rVV10 structures that the learned potential PET-MAD searched, at 0 K with static nuclei. One-shot HSE06 is HSE06's energy and levels on r²SCAN+rVV10's orbitals, without self-consistency. It hasn't been checked against measurements. A search with twice the effort, from another seed, found a lower form, by over 0.02 J/m², in 3 of 34 films with an ending or moved ions that keep their phase. The largest gain was 0.09 J/m², or 8% of their mean surface energy. The records give the forms so found, but a film with no such start may have missed as much."], "members": [{"member": "HfO2", "note": "A film that we count as having left this phase is 0.02 J/m² lower in r²SCAN+rVV10. The bare film that its change counts from is only metastable, 0.30 J/m² over one that has left the phase, in r²SCAN+rVV10.", "r²SCAN+rVV10": 3.137, "r²SCAN": 2.913, "PBEsol": 2.645, "LDA": 2.91, "one-shot HSE06": 2.651, "HSE06": 2.645}, {"member": "ZrO2", "note": "The bare film that its change counts from is only metastable, 0.11 J/m² over one that has left the phase, in r²SCAN+rVV10.", "r²SCAN+rVV10": 3.07, "r²SCAN": 2.867, "PBEsol": 2.621, "LDA": 2.879, "one-shot HSE06": 2.645, "HSE06": 2.648}, {"member": "Hf0.5Zr0.5O2", "note": "A film that we count as having left this phase is 0.04 J/m² lower in r²SCAN+rVV10.", "r²SCAN+rVV10": 3.092, "r²SCAN": 2.88, "PBEsol": 2.626, "LDA": 2.882, "one-shot HSE06": 2.643, "HSE06": 2.641}], "agreement": {"margin": 0.02, "all methods": {"on_each_member's_sign": {"agree": 3, "disagree": 0}, "on_each_pair's_order": {"agree": 0, "disagree": 0, "too_close_to_tell": 3}}, "r²SCAN against r²SCAN+rVV10": {"on_each_member's_sign": {"agree": 3, "disagree": 0}, "on_each_pair's_order": {"agree": 2, "disagree": 0, "too_close_to_tell": 1}, "mean_difference": -0.213, "mean_absolute_difference_as_percent_of_the_mean_size": 6.9, "mean_absolute_difference_in_changes_between_members_as_percent_of_their_mean_size": 31.3}, "PBEsol against r²SCAN+rVV10": {"on_each_member's_sign": {"agree": 3, "disagree": 0}, "on_each_pair's_order": {"agree": 1, "disagree": 0, "too_close_to_tell": 2}, "mean_difference": -0.469, "mean_absolute_difference_as_percent_of_the_mean_size": 15.1, "mean_absolute_difference_in_changes_between_members_as_percent_of_their_mean_size": 64.2}, "LDA against r²SCAN+rVV10": {"on_each_member's_sign": {"agree": 3, "disagree": 0}, "on_each_pair's_order": {"agree": 2, "disagree": 0, "too_close_to_tell": 1}, "mean_difference": -0.209, "mean_absolute_difference_as_percent_of_the_mean_size": 6.8, "mean_absolute_difference_in_changes_between_members_as_percent_of_their_mean_size": 53.7}, "one-shot HSE06 against r²SCAN+rVV10": {"on_each_member's_sign": {"agree": 3, "disagree": 0}, "on_each_pair's_order": {"agree": 0, "disagree": 0, "too_close_to_tell": 3}, "mean_difference": -0.453, "mean_absolute_difference_as_percent_of_the_mean_size": 14.6, "mean_absolute_difference_in_changes_between_members_as_percent_of_their_mean_size": 91.0}, "HSE06 against r²SCAN+rVV10": {"on_each_member's_sign": {"agree": 3, "disagree": 0}, "on_each_pair's_order": {"agree": 0, "disagree": 0, "too_close_to_tell": 3}, "mean_difference": -0.455, "mean_absolute_difference_as_percent_of_the_mean_size": 14.7, "mean_absolute_difference_in_changes_between_members_as_percent_of_their_mean_size": 104.5}}}, {"quantity": "the film's energy over the compound's usual crystal, against free NH3 and H2O at 0 K, in meV per cation", "methods_and_checks": ["Single points, in VASP unless another code is named, on r²SCAN+rVV10 structures that the learned potential PET-MAD searched, at 0 K with static nuclei. One-shot HSE06 is HSE06's energy and levels on r²SCAN+rVV10's orbitals, without self-consistency. It hasn't been checked against measurements. A search with twice the effort, from another seed, found a lower form, by over 0.02 J/m², in 3 of 34 films with an ending or moved ions that keep their phase. The largest gain was 0.09 J/m², or 8% of their mean surface energy. The records give the forms so found, but a film with no such start may have missed as much."], "members": [{"member": "HfO2", "note": "A film that we count as having left this phase is 0.02 J/m² lower in r²SCAN+rVV10. The bare film that its change counts from is only metastable, 0.30 J/m² over one that has left the phase, in r²SCAN+rVV10.", "r²SCAN+rVV10": 1017.9, "r²SCAN": 973.9, "PBEsol": 885.2, "LDA": 940.1, "one-shot HSE06": 907.5, "HSE06": 905.1}, {"member": "ZrO2", "note": "The bare film that its change counts from is only metastable, 0.11 J/m² over one that has left the phase, in r²SCAN+rVV10.", "r²SCAN+rVV10": 946.6, "r²SCAN": 906.9, "PBEsol": 835.0, "LDA": 885.3, "one-shot HSE06": 859.9, "HSE06": 859.5}, {"member": "Hf0.5Zr0.5O2", "note": "A film that we count as having left this phase is 0.04 J/m² lower in r²SCAN+rVV10.", "r²SCAN+rVV10": 979.5, "r²SCAN": 938.2, "PBEsol": 857.8, "LDA": 909.2, "one-shot HSE06": 882.0, "HSE06": 880.4}], "agreement": {"margin": 3.0, "all methods": {"on_each_member's_sign": {"agree": 3, "disagree": 0}, "on_each_pair's_order": {"agree": 3, "disagree": 0}}, "r²SCAN against r²SCAN+rVV10": {"on_each_member's_sign": {"agree": 3, "disagree": 0}, "on_each_pair's_order": {"agree": 3, "disagree": 0}, "mean_difference": -41.7, "mean_absolute_difference_as_percent_of_the_mean_size": 4.2, "mean_absolute_difference_in_changes_between_members_as_percent_of_their_mean_size": 6.0}, "PBEsol against r²SCAN+rVV10": {"on_each_member's_sign": {"agree": 3, "disagree": 0}, "on_each_pair's_order": {"agree": 3, "disagree": 0}, "mean_difference": -122.0, "mean_absolute_difference_as_percent_of_the_mean_size": 12.4, "mean_absolute_difference_in_changes_between_members_as_percent_of_their_mean_size": 29.6}, "LDA against r²SCAN+rVV10": {"on_each_member's_sign": {"agree": 3, "disagree": 0}, "on_each_pair's_order": {"agree": 3, "disagree": 0}, "mean_difference": -69.8, "mean_absolute_difference_as_percent_of_the_mean_size": 7.1, "mean_absolute_difference_in_changes_between_members_as_percent_of_their_mean_size": 23.1}, "one-shot HSE06 against r²SCAN+rVV10": {"on_each_member's_sign": {"agree": 3, "disagree": 0}, "on_each_pair's_order": {"agree": 3, "disagree": 0}, "mean_difference": -98.2, "mean_absolute_difference_as_percent_of_the_mean_size": 10.0, "mean_absolute_difference_in_changes_between_members_as_percent_of_their_mean_size": 33.2}, "HSE06 against r²SCAN+rVV10": {"on_each_member's_sign": {"agree": 3, "disagree": 0}, "on_each_pair's_order": {"agree": 3, "disagree": 0}, "mean_difference": -99.7, "mean_absolute_difference_as_percent_of_the_mean_size": 10.2, "mean_absolute_difference_in_changes_between_members_as_percent_of_their_mean_size": 36.0}}}, {"quantity": "the film's gap, in eV", "methods_and_checks": ["Single points, in VASP unless another code is named, on r²SCAN+rVV10 structures that the learned potential PET-MAD searched, at 0 K with static nuclei. One-shot HSE06 is HSE06's energy and levels on r²SCAN+rVV10's orbitals, without self-consistency. The crystals' ionisation energies in HSE06, one-shot or self-consistent, against 9 from photoemission on oxides and GaN: 7% off on average (our mark is 10%), and 3 are too large in size; the changes between them are 71% off (mark 50%), and 24 of 27 go the right way. This missed our marks. A search with twice the effort, from another seed, found a lower form, by over 0.02 J/m², in 3 of 34 films with an ending or moved ions that keep their phase. The largest gain was 0.09 J/m², or 8% of their mean surface energy. The records give the forms so found, but a film with no such start may have missed as much. With hydrogen on the faces, the levels depend on which of several nearly tied arrangements is lowest. In 33 of our first 94 watered films with several forms, those within 0.1 eV of each other differed by over 0.5 eV in the vacuum's step, and by up to 1.9 eV, or 30% of an ionisation energy. One-shot gaps are wider than self-consistent ones by 10% in TiO2, 32% in CeO2, and within 5% of them in our other compounds that had both."], "members": [{"member": "HfO2", "note": "A film that we count as having left this phase is 0.02 J/m² lower in r²SCAN+rVV10. The bare film that its change counts from is only metastable, 0.30 J/m² over one that has left the phase, in r²SCAN+rVV10.", "r²SCAN+rVV10": 3.61, "one-shot HSE06": 4.32, "HSE06": 4.21}, {"member": "ZrO2", "note": "The bare film that its change counts from is only metastable, 0.11 J/m² over one that has left the phase, in r²SCAN+rVV10.", "r²SCAN+rVV10": 3.65, "one-shot HSE06": 4.5, "HSE06": 4.32}, {"member": "Hf0.5Zr0.5O2", "note": "A film that we count as having left this phase is 0.04 J/m² lower in r²SCAN+rVV10.", "r²SCAN+rVV10": 3.68, "one-shot HSE06": 4.5, "HSE06": 4.29}], "agreement": {"margin": 0.05, "all methods": {"on_each_member's_sign": {"agree": 3, "disagree": 0}, "on_each_pair's_order": {"agree": 1, "disagree": 0, "too_close_to_tell": 2}}, "one-shot HSE06 against r²SCAN+rVV10": {"on_each_member's_sign": {"agree": 3, "disagree": 0}, "on_each_pair's_order": {"agree": 1, "disagree": 0, "too_close_to_tell": 2}, "mean_difference": 0.793, "mean_absolute_difference_as_percent_of_the_mean_size": 21.8, "mean_absolute_difference_in_changes_between_members_as_percent_of_their_mean_size": null}, "HSE06 against r²SCAN+rVV10": {"on_each_member's_sign": {"agree": 3, "disagree": 0}, "on_each_pair's_order": {"agree": 1, "disagree": 0, "too_close_to_tell": 2}, "mean_difference": 0.627, "mean_absolute_difference_as_percent_of_the_mean_size": 17.2, "mean_absolute_difference_in_changes_between_members_as_percent_of_their_mean_size": null}}}, {"quantity": "the crystal's ionisation energy through the film's faces, as their mean, in eV", "methods_and_checks": ["Single points, in VASP unless another code is named, on r²SCAN+rVV10 structures that the learned potential PET-MAD searched, at 0 K with static nuclei. One-shot HSE06 is HSE06's energy and levels on r²SCAN+rVV10's orbitals, without self-consistency. The crystals' ionisation energies in HSE06, one-shot or self-consistent, against 9 from photoemission on oxides and GaN: 7% off on average (our mark is 10%), and 3 are too large in size; the changes between them are 71% off (mark 50%), and 24 of 27 go the right way. This missed our marks. A search with twice the effort, from another seed, found a lower form, by over 0.02 J/m², in 3 of 34 films with an ending or moved ions that keep their phase. The largest gain was 0.09 J/m², or 8% of their mean surface energy. The records give the forms so found, but a film with no such start may have missed as much. With hydrogen on the faces, the levels depend on which of several nearly tied arrangements is lowest. In 33 of our first 94 watered films with several forms, those within 0.1 eV of each other differed by over 0.5 eV in the vacuum's step, and by up to 1.9 eV, or 30% of an ionisation energy. One-shot gaps are wider than self-consistent ones by 10% in TiO2, 32% in CeO2, and within 5% of them in our other compounds that had both."], "members": [{"member": "HfO2", "note": "A film that we count as having left this phase is 0.02 J/m² lower in r²SCAN+rVV10. The bare film that its change counts from is only metastable, 0.30 J/m² over one that has left the phase, in r²SCAN+rVV10.", "r²SCAN+rVV10": 5.51, "one-shot HSE06": 6.22, "HSE06": 6.12}, {"member": "ZrO2", "note": "The bare film that its change counts from is only metastable, 0.11 J/m² over one that has left the phase, in r²SCAN+rVV10.", "r²SCAN+rVV10": 5.57, "one-shot HSE06": 6.3, "HSE06": 6.18}, {"member": "Hf0.5Zr0.5O2", "note": "A film that we count as having left this phase is 0.04 J/m² lower in r²SCAN+rVV10.", "r²SCAN+rVV10": 5.58, "one-shot HSE06": 6.28, "HSE06": 6.16}], "agreement": {"margin": 0.05, "all methods": {"on_each_member's_sign": {"agree": 3, "disagree": 0}, "on_each_pair's_order": {"agree": 1, "disagree": 0, "too_close_to_tell": 2}}, "one-shot HSE06 against r²SCAN+rVV10": {"on_each_member's_sign": {"agree": 3, "disagree": 0}, "on_each_pair's_order": {"agree": 2, "disagree": 0, "too_close_to_tell": 1}, "mean_difference": 0.713, "mean_absolute_difference_as_percent_of_the_mean_size": 12.8, "mean_absolute_difference_in_changes_between_members_as_percent_of_their_mean_size": null}, "HSE06 against r²SCAN+rVV10": {"on_each_member's_sign": {"agree": 3, "disagree": 0}, "on_each_pair's_order": {"agree": 1, "disagree": 0, "too_close_to_tell": 2}, "mean_difference": 0.6, "mean_absolute_difference_as_percent_of_the_mean_size": 10.8, "mean_absolute_difference_in_changes_between_members_as_percent_of_their_mean_size": null}}}, {"quantity": "the energy of the change from the bare film, against free NH3 and H2O at 0 K, in eV for each (O replaced by NH)", "methods_and_checks": ["Single points, in VASP unless another code is named, on r²SCAN+rVV10 structures that the learned potential PET-MAD searched, at 0 K with static nuclei. One-shot HSE06 is HSE06's energy and levels on r²SCAN+rVV10's orbitals, without self-consistency. It hasn't been checked against measurements. A search with twice the effort, from another seed, found a lower form, by over 0.02 J/m², in 3 of 34 films with an ending or moved ions that keep their phase. The largest gain was 0.09 J/m², or 8% of their mean surface energy. The records give the forms so found, but a film with no such start may have missed as much."], "members": [{"member": "HfO2", "note": "A film that we count as having left this phase is 0.02 J/m² lower in r²SCAN+rVV10. The bare film that its change counts from is only metastable, 0.30 J/m² over one that has left the phase, in r²SCAN+rVV10.", "r²SCAN+rVV10": 0.794, "r²SCAN": 0.816, "PBEsol": 0.712, "LDA": 0.754, "one-shot HSE06": 0.725, "HSE06": 0.725}, {"member": "ZrO2", "note": "The bare film that its change counts from is only metastable, 0.11 J/m² over one that has left the phase, in r²SCAN+rVV10.", "r²SCAN+rVV10": 0.893, "r²SCAN": 0.932, "PBEsol": 0.813, "LDA": 0.802, "one-shot HSE06": 0.856, "HSE06": 0.857}], "agreement": {"margin": 0.03, "all methods": {"on_each_member's_sign": {"agree": 2, "disagree": 0}, "on_each_pair's_order": {"agree": 1, "disagree": 0}}, "r²SCAN against r²SCAN+rVV10": {"on_each_member's_sign": {"agree": 2, "disagree": 0}, "on_each_pair's_order": {"agree": 1, "disagree": 0}, "mean_difference": 0.0305, "mean_absolute_difference_as_percent_of_the_mean_size": 3.6, "mean_absolute_difference_in_changes_between_members_as_percent_of_their_mean_size": 17.2}, "PBEsol against r²SCAN+rVV10": {"on_each_member's_sign": {"agree": 2, "disagree": 0}, "on_each_pair's_order": {"agree": 1, "disagree": 0}, "mean_difference": -0.081, "mean_absolute_difference_as_percent_of_the_mean_size": 9.6, "mean_absolute_difference_in_changes_between_members_as_percent_of_their_mean_size": 2.0}, "LDA against r²SCAN+rVV10": {"on_each_member's_sign": {"agree": 2, "disagree": 0}, "on_each_pair's_order": {"agree": 1, "disagree": 0}, "mean_difference": -0.0655, "mean_absolute_difference_as_percent_of_the_mean_size": 7.8, "mean_absolute_difference_in_changes_between_members_as_percent_of_their_mean_size": 51.5}, "one-shot HSE06 against r²SCAN+rVV10": {"on_each_member's_sign": {"agree": 2, "disagree": 0}, "on_each_pair's_order": {"agree": 1, "disagree": 0}, "mean_difference": -0.053, "mean_absolute_difference_as_percent_of_the_mean_size": 6.3, "mean_absolute_difference_in_changes_between_members_as_percent_of_their_mean_size": 32.3}, "HSE06 against r²SCAN+rVV10": {"on_each_member's_sign": {"agree": 2, "disagree": 0}, "on_each_pair's_order": {"agree": 1, "disagree": 0}, "mean_difference": -0.0525, "mean_absolute_difference_as_percent_of_the_mean_size": 6.2, "mean_absolute_difference_in_changes_between_members_as_percent_of_their_mean_size": 33.3}}}, {"quantity": "the mean surface stress, in N/m", "methods_and_checks": ["Single points, in VASP unless another code is named, on r²SCAN+rVV10 structures that the learned potential PET-MAD searched, at 0 K with static nuclei. One-shot HSE06 is HSE06's energy and levels on r²SCAN+rVV10's orbitals, without self-consistency. It hasn't been checked against measurements. A search with twice the effort, from another seed, found a lower form, by over 0.02 J/m², in 3 of 34 films with an ending or moved ions that keep their phase. The largest gain was 0.09 J/m², or 8% of their mean surface energy. The records give the forms so found, but a film with no such start may have missed as much."], "members": [{"member": "HfO2", "note": "A film that we count as having left this phase is 0.02 J/m² lower in r²SCAN+rVV10. The bare film that its change counts from is only metastable, 0.30 J/m² over one that has left the phase, in r²SCAN+rVV10.", "r²SCAN+rVV10": 2.45}, {"member": "ZrO2", "note": "The bare film that its change counts from is only metastable, 0.11 J/m² over one that has left the phase, in r²SCAN+rVV10.", "r²SCAN+rVV10": 2.0}, {"member": "Hf0.5Zr0.5O2", "note": "A film that we count as having left this phase is 0.04 J/m² lower in r²SCAN+rVV10.", "r²SCAN+rVV10": 2.13}]}]}